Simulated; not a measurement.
{"formula": "MgGaAlTeSe3", "space_group": "P1", "property": "piezoelectric response", "method": {"name": "r²SCAN+rVV10, from the Berry phases and stresses of strained cells, the Born charges and the vibrations at Γ, at 0 K, with the response to a field in r²SCAN", "program": "dft", "known_error": "In our tests of r²SCAN on three crystals like wurtzite, d₃₃ was 2 to 20% from the measured one, and a soft crystal's coefficients, or those whose electrons' and atoms' parts largely cancel, can be much further off."}, "notes": ["The coefficients are the independent ones of one domain, in Voigt's notation, with x along a and y in the plane of a and b. e is for a held strain, and d for a free crystal. Both change sign in the inverted crystal.", "The values leave out spin–orbit coupling.", "The remaining notes are on the crystal's structure and ground state.", "The gap in r²SCAN+rVV10 is typically 20 to 30% too narrow, by our tests."], "structure": {"cell": {"a": 5.798, "b": 5.914, "c": 6.777, "alpha": 114.26, "beta": 114.51, "gamma": 91.06}, "sites": [["Mg", "1a", 0, 0, 0], ["Ga", "1a", 0.5276, 0.4895, 0.0132], ["Al", "1a", 0.7862, 0.2624, 0.5235], ["Te", "1a", 0.4071, 0.8624, 0.2974], ["Se", "1a", 0.1528, 0.1306, 0.7461], ["Se", "1a", 0.6255, 0.5963, 0.7429], ["Se", "1a", 0.9007, 0.3941, 0.2786]], "relaxed_in": "r²SCAN+rVV10", "starting_structure": "a calculated one from the Open Quantum Materials Database"}, "values": {"largest_longitudinal_e_C_per_m2": 0.21, "largest_longitudinal_d_pC_per_N": 4.0, "largest_shear_d_pC_per_N": 7.7, "size_of_hydrostatic_d_pC_per_N": 0.6, "largest_longitudinal_g_mV_m_per_N": 51.1, "largest_thickness_coupling_k2_percent": 0.7, "largest_shear_thickness_coupling_k2_percent": 1.6, "largest_clamped_film_e31f_C_per_m2": 0.22, "largest_harvesting_figure_GPa": 0.63, "e_C_per_m2": {"e11": 0.04, "e12": 0.01, "e13": 0.03, "e14": -0.11, "e15": 0.02, "e16": 0.0, "e21": 0.02, "e22": 0.01, "e23": 0.02, "e24": -0.03, "e25": -0.12, "e26": 0.01, "e31": 0.01, "e32": -0.05, "e33": 0.03, "e34": -0.01, "e35": 0.05, "e36": -0.18}, "d_pC_per_N": {"d11": 1.2, "d12": -0.9, "d13": 0.2, "d14": -3.8, "d15": 0.7, "d16": -0.2, "d21": 0.1, "d22": -0.2, "d23": 0.2, "d24": -1.0, "d25": -3.9, "d26": 0.7, "d31": 0.9, "d32": -2.1, "d33": 1.4, "d34": -0.7, "d35": 2.1, "d36": -7.1}}, "ground_state": {"method": "r²SCAN+rVV10", "program": "dft", "energy_above_hull_meV_per_atom": 37, "magnetic_order": "none"}, "notes_on_the_results": {"notes": ["Elastic constants, with the atoms free and no field: C₁₁ = 55.3, C₁₂ = 25.3, C₁₃ = 33.3, C₂₂ = 55.7, C₂₃ = 32.7, C₃₃ = 52.9, C₄₄ = 31.3, C₅₅ = 31.6 and C₆₆ = 25.6 GPa, among others.", "The longitudinal e is largest in size along (x, y, z) = (−0.58, −0.58, 0.57), at −0.21 C/m². Of that, +0.52 comes from the electrons with the atoms held, and −0.73 from the atoms' shifts.", "A plate's most nearly longitudinal thickness vibration has a coupling k² of up to 0.7%, with the plate's normal along (x, y, z) = (−0.58, −0.61, 0.54). Along it, the static permittivity with the cell held is 8.3, and the stiffness against stretching is 85 GPa. A shear thickness vibration's k² is up to 1.6%, with the normal along (x, y, z) = (0.09, −0.69, 0.72). Its motion is along (x, y, z) = (1.00, 0.05, −0.02), with an e of 0.18 C/m² in size and a stiffness at zero field of 26.8 GPa. The static permittivity along that normal is 8.5.", "In a film that its substrate holds in the plane, the transverse coefficient e₃₁,f, which is the charge on its faces for a stretch in the plane, is up to 0.22 C/m² in size, with the film's normal along (x, y, z) = (0.07, 0.00, 1.00). With that normal, e₃₁,f is −0.22 C/m² for a stretch along (x, y, z) = (0.63, 0.77, −0.04), against +0.14 for one across that. Of the −0.22, +0.44 comes from the electrons with the atoms held, and −0.66 from the atoms' shifts. The harvesting figure e₃₁,f²/ε is up to 0.63 GPa, with the normal along (x, y, z) = (0.06, 0.00, 1.00), where the film's relative permittivity is 8.8.", "In size, the largest longitudinal d is 4.0 pC/N, along (x, y, z) = (0.64, −0.40, 0.66). The largest voltage coefficient g of a plate with electrodes on its faces, which is d over the free crystal's permittivity, both along its normal, is 51.1 mV m/N, along (x, y, z) = (0.64, −0.41, 0.65). The largest shear coefficient of any cut is 7.7 pC/N in size, with the field along (x, y, z) = (0.00, 0.04, 1.00), and the shear in the plane normal to the field. The hydrostatic coefficient, which is the polarisation that an equal pressure on all sides gives, is 0.6 pC/N in size."]}, "run_times": {"this_property": ["r²SCAN+rVV10 finite-difference Γ-point phonons with their ground state (7 atoms, 100 k-points): 2.8 min on 16 vCPUs (Intel Xeon).", "r²SCAN DFPT permittivity and Born charges with their ground state (7 atoms, 100 k-points, further k-points of its own for the field's response): 23 s on 16 vCPUs (AMD EPYC).", "r²SCAN+rVV10 single point with Berry-phase polarisation, 13 runs (7 atoms, 100 k-points): 38 to 73 s each on 4 vCPUs (Intel Xeon), summing to 11 min.", "Together these used 94 vCPU-minutes."]}}